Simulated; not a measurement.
{"formula": "Sm2CoMnO6", "space_group": "P2_1/c", "property": "magnetic ordering temperature, exchange couplings and magnons", "method": {"name": "r²SCAN+U (U = 2.3 eV on Co and 1.7 eV on Mn) fit to collinear orders' energies, with a classical Monte Carlo", "program": "Our DFT code and UppASD 6.0.2", "known_error": "On oxides and fluorides with a U it was mostly too low, and came within a quarter of the measured ordering temperature for 7 of 9 in our first test but only 1 of 11 in a second, where it gave 0.1 to 2 times the measured one, and it was far too high for a ferromagnetic iodide."}, "notes": ["The couplings are from the energies of collinear orders, with the relaxed crystal held. 26 runs were made, in cells of up to 40 atoms. The k-meshes have 24 to 36 points.", "The magnons are from linear spin-wave theory without anisotropy.", "The Curie–Weiss temperature is much rougher than an ordering temperature, and can have the wrong sign where couplings compete.", "A coupling's neighbours are the number of such pairs that an atom of its first site has, on average.", "With the same couplings, quantum spins S would have mean-field and Curie–Weiss temperatures (S + 1)/S times as large as these classical ones.", "With a U the couplings and magnons may still be too strong. Classical spins order too low, which can hide that in the temperature.", "The remaining notes are on the crystal's structure and ground state.", "Sm is calculated as trivalent, with its 4f electrons held in the core, so their moment and levels are left out. Its PAW file is pslibrary's, regenerated with an added f projector that was set by agreement with VASP.", "Sm's empty 4f level may really lie below the conduction band, and narrow the gap.", "In our tests on oxides, the gap in r²SCAN with a U missed measured ones by 0.5 eV on average, and was about as often too wide as too narrow.", "r²SCAN+U can choose the wrong magnetic order, or give one to a crystal that really has none."], "structure": {"cell": {"a": 5.343, "b": 5.582, "c": 9.304, "beta": 124.99}, "sites": [["Sm", "4e", 0.2339, 0.0622, 0.7495], ["Co", "2a", 0, 0, 0], ["Mn", "2d", 0.5, 0, 0.5], ["O", "4e", 0.1655, 0.1932, 0.4539], ["O", "4e", 0.2601, 0.7146, 0.4497], ["O", "4e", 0.3516, 0.0264, 0.2591]], "relaxed_in": "r²SCAN+U (U = 2.3 eV on Co and 1.7 eV on Mn)", "starting_structure": "a calculated one from the Materials Project"}, "values": {"curie_temperature_without_4f_moments_K": 173, "mean_field_temperature_without_4f_moments_K": 256, "curie_weiss_temperature_without_4f_moments_K": 256, "model_keeps_the_order": true, "magnon_bandwidth_meV": 92, "spin_wave_stiffness_meV_Å2": 93, "exchange_stiffness_pJ_per_m": 2.0, "mean_spins_with_what_they_induce_μB": {"Co": 3.0, "Mn": 3.0}, "chief_couplings": [{"pair": "Co–Mn", "distance_Å": 3.81, "neighbours": 2, "J_meV": 8.8}, {"pair": "Co–Mn", "distance_Å": 3.86, "neighbours": 2, "J_meV": 16.7}, {"pair": "Co–Mn", "distance_Å": 3.86, "neighbours": 2, "J_meV": 9.1}, {"pair": "Co–Co", "distance_Å": 7.73, "neighbours": 2, "J_meV": -3.2}]}, "ground_state": {"method": "r²SCAN+U", "program": "our DFT code", "energy_above_hull_meV_per_atom": 0, "magnetic_order_without_4f_moments": "ferromagnetic"}, "notes_on_the_results": {"notes": ["They are fitted to E = −Σ J e·e over pairs of unit vectors, so a positive J favours parallel spins. There are 16 couplings, out to 7.7 Å, which take in those of longer bonds. Of the couplings, 12 are too small to tell from none, and taken as none. The fit has no separate term for 2 bonds within that reach. The fit misses the energies by 0.28 meV per spin, where those energies span 69 meV per spin. The 4f spins of Sm are left out, since those electrons are held in the core. So these results are for the other spins alone. In the real crystal the 4f spins couple to those, which can change the order, its temperature and its magnons, most where the other spins' own couplings are weak.", "All of one atom's couplings add up to: Co +62.8, Mn +69.3 meV.", "In the model this order is stable against every small turn, so no spiral, canting or other order lies lower."]}, "run_times": {"this_property": ["Our DFT code, r²SCAN+U single point, 24 runs (spin-polarised): from 17 s (20 atoms, 36 k-points) to 56 s (40 atoms, 3×3×3 k-mesh) on 16 vCPUs (AMD EPYC), summing to 13 min.", "Our DFT code, r²SCAN+U single point, 2 runs (20 atoms, 36 k-points, spin-polarised): 25 to 30 s each on 4 vCPUs (AMD EPYC).", "UppASD, classical Heisenberg Monte Carlo temperature scan with the model's ground state and spin waves (4 spins and 14 couplings per cell, supercells of some thousands of spins): 19 s on 16 vCPUs (AMD EPYC).", "Together these used 3.7 vCPU-hours."]}}